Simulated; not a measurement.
{"series": "Permittivity and gap: perovskite ATiO₃, as a (001) film at +1% biaxial strain", "what_changes": "A", "about": "These values are gathered from the members' own records, and the series may have further members that aren't given here. A pair of members is compared in the methods that have both. The methods disagree on it if two put it in opposite orders, each by more than any stated margin, and it's otherwise too close to tell if one is within that margin. Signs are counted likewise. A percentage is null where the mean size is within the margin. Agreement between methods doesn't show that they're right.", "quantities": [{"quantity": "1000 over the static permittivity normal to the film", "methods_and_checks": [{"for": ["Ba", "Pb"], "about": "DFT in VASP at 0 K, in small ordered cells, from structures that the learned potential PET-MAD proposed. Each functional has its own relaxations. A ferroelectric cell's permittivity is that of one frozen domain. So a dopant or strain that makes it more polar can lower it here, and yet raise it at room temperature, by bringing the Curie point nearer. No such permittivity has a check against measurements. Of the checks against measurements that bear on such cells, r²SCAN+rVV10 passed 2 and missed 3, as the members' records say."}, {"for": ["Ca"], "about": "DFT in VASP at 0 K, in small ordered cells, from structures that the learned potential PET-MAD proposed. Each functional has its own relaxations. A ferroelectric cell's permittivity is that of one frozen domain. So a dopant or strain that makes it more polar can lower it here, and yet raise it at room temperature, by bringing the Curie point nearer. No such permittivity has a check against measurements. Of the checks against measurements that bear on such cells, r²SCAN+rVV10 passed 2 and missed 3, as the members' records say. Undoped CaTiO₃'s permittivity in r²SCAN+rVV10 is about 290 to 590 along its axes, against a measured 170 at room temperature (quoted by Železný and others)."}, {"for": ["Sr"], "about": "DFT in VASP at 0 K, in small ordered cells, from structures that the learned potential PET-MAD proposed. Each functional has its own relaxations. A ferroelectric cell's permittivity is that of one frozen domain. So a dopant or strain that makes it more polar can lower it here, and yet raise it at room temperature, by bringing the Curie point nearer. No such permittivity has a check against measurements. Of the checks against measurements that bear on such cells, r²SCAN+rVV10 passed 2 and missed 3, as the members' records say. Undoped SrTiO₃ is slightly ferroelectric here in r²SCAN+rVV10 and PBEsol, but not in the LDA, so a change that undoes this can raise its permittivity. The real crystal isn't polar even when cold, because of its ions' quantum motion, which is left out here."}], "agreement": {"margin": 0.3, "all methods": {"on_each_pair's_order": {"agree": 3, "disagree": 1, "too_close_to_tell": 2}}}}, {"quantity": "1000 over the mean static permittivity", "methods_and_checks": [{"for": ["Ba", "Pb"], "about": "DFT in VASP at 0 K, in small ordered cells, from structures that the learned potential PET-MAD proposed. Each functional has its own relaxations. A ferroelectric cell's permittivity is that of one frozen domain. So a dopant or strain that makes it more polar can lower it here, and yet raise it at room temperature, by bringing the Curie point nearer. No such permittivity has a check against measurements. Of the checks against measurements that bear on such cells, r²SCAN+rVV10 passed 2 and missed 3, as the members' records say."}, {"for": ["Ca"], "about": "DFT in VASP at 0 K, in small ordered cells, from structures that the learned potential PET-MAD proposed. Each functional has its own relaxations. A ferroelectric cell's permittivity is that of one frozen domain. So a dopant or strain that makes it more polar can lower it here, and yet raise it at room temperature, by bringing the Curie point nearer. No such permittivity has a check against measurements. Of the checks against measurements that bear on such cells, r²SCAN+rVV10 passed 2 and missed 3, as the members' records say. Undoped CaTiO₃'s permittivity in r²SCAN+rVV10 is about 290 to 590 along its axes, against a measured 170 at room temperature (quoted by Železný and others)."}, {"for": ["Sr"], "about": "DFT in VASP at 0 K, in small ordered cells, from structures that the learned potential PET-MAD proposed. Each functional has its own relaxations. A ferroelectric cell's permittivity is that of one frozen domain. So a dopant or strain that makes it more polar can lower it here, and yet raise it at room temperature, by bringing the Curie point nearer. No such permittivity has a check against measurements. Of the checks against measurements that bear on such cells, r²SCAN+rVV10 passed 2 and missed 3, as the members' records say. Undoped SrTiO₃ is slightly ferroelectric here in r²SCAN+rVV10 and PBEsol, but not in the LDA, so a change that undoes this can raise its permittivity. The real crystal isn't polar even when cold, because of its ions' quantum motion, which is left out here."}], "agreement": {"margin": 0.3, "all methods": {"on_each_pair's_order": {"agree": 1, "disagree": 4, "too_close_to_tell": 1}}}}, {"quantity": "the permittivity between fields of ±1 MV/cm normal to the film", "methods_and_checks": ["DFT in VASP at 0 K, in small ordered cells, from structures that the learned potential PET-MAD proposed. Each functional has its own relaxations. Of the checks against measurements that bear on such cells, r²SCAN+rVV10 passed none and missed 1, as the members' records say."], "agreement": {"margin": 4.9, "all methods": {"on_each_pair's_order": {"agree": 4, "disagree": 1, "too_close_to_tell": 1}}}}, {"quantity": "the gap, in eV", "methods_and_checks": ["DFT in VASP at 0 K, in small ordered cells, from structures that the learned potential PET-MAD proposed. Each functional has its own relaxations, but for the hybrids and any G₀W₀, which are on the r²SCAN+rVV10 structures. Of the checks against measurements that bear on such cells, HSE06 passed 1 and missed none, as the members' records say."], "agreement": {"margin": 0.02, "all methods": {"on_each_pair's_order": {"agree": 5, "disagree": 0, "too_close_to_tell": 1}}}}]}